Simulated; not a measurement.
{"formula": "HfMoMn4", "space_group": "F-43m", "property": "altermagnetism and spin splitting", "method": {"name": "r²SCAN", "program": "dft", "known_error": "Its classing of a given order agreed with a second analysis for all 137 antiferromagnets in our tests, so it is as sure as the calculated order and structure."}, "notes": ["The values leave out spin–orbit coupling.", "The remaining notes are on the crystal's structure and ground state.", "r²SCAN can give a metal moments that are too large, or that the real one lacks, and can choose the wrong order.", "r²SCAN's large moments on Mn made several metals' volumes over 5% too large in our tests."], "caution": "The crystal's structure or ground state is in some doubt; see the notes after the results.", "structure": {"cell": {"a": 7.093}, "sites": [["Hf", "4a", 0, 0, 0], ["Mo", "4c", 0.25, 0.25, 0.25], ["Mn", "16e", 0.6249, 0.6249, 0.6249]], "relaxed_in": "r²SCAN", "starting_structure": "a calculated one from the Alexandria database"}, "values": {"is_altermagnet": false, "largest_spin_moment_within_a_sphere_μB": 3.11, "best_other_order_less_best_altermagnet_meV_per_magnetic_atom": -53}, "ground_state": {"method": "r²SCAN", "program": "dft", "energy_above_hull_meV_per_atom": 82, "magnetic_order": "antiferromagnetic"}, "notes_on_the_results": {"notes": ["In the calculated order, spins are opposed in 2/3 of the Mn–Mn pairs at 2.51 Å. The real crystal's pattern can be another.", "It isn't an altermagnet, since a translation takes one spin's atoms to the other's, which makes the two spins' bands the same at every k-point. Of the orders that were searched, the best altermagnet lies 53 meV per Mn higher. That compares the best order of each sort on the structure and k-points of the search's rougher runs, and so leaves out what each gains by relaxing.", "The remaining notes are on the crystal's structure and ground state.", "In its magnetic order, a distortion strains the crystal by up to 1.0% and shifts atoms by up to 0.05 Å, which is averaged out in the structure that is given."]}}